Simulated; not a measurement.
{"material": "rutile TiO₂ with 2 Ce for Ti in 8 formula units, with its cations in a quasi-random order, stress-free", "wanted": "its energy against competing phases", "series": ["rutile TiO₂ with 2 M for Ti in 8 formula units, with its cations in a quasi-random order, stress-free: M changes", "rutile TiO₂ with n times 1 Ce for Ti, with its cations in a quasi-random order, stress-free: the share changes"], "method": "Plane-wave PAW DFT in VASP 6.6.1 (a patched build, r10), at 0 K and without spin, in a neutral periodic cell, Ti₆Ce₂O₁₆. It has a cutoff of 600 eV, mostly the GW potentials, a correction for Pulay stress, and 16 k-points, moved a quarter of a step off Γ. Its cations' order is the one in that cell whose pair correlations are nearest to a random alloy's. The learned potential PET-MAD searched for distortions from 34 shaken starts, and PBEsol relaxed its lowest minimum. As the cell repeats, its added Ce atoms form endless rows of sites under 4.7 Å apart. Each functional relaxed the atoms and the lattice itself, and went on downhill wherever a vibration at Γ was unstable, alone or with a strain, whose stiffness was taken from the learned potential. So only distortions with this cell's period were tried. Each other phase has its own search and relaxations, in a cell and on a k-mesh of its own. The α-PbO₂-type and brookite cells had no test of their vibrations in DFT. HSE06's energies are for the r²SCAN+rVV10 structures, as PBEsol's on a fine k-mesh plus the hybrid's change from it on a coarse one.", "definitions": "A formula unit is that of the undoped host, TiO₂, with its share of any added or missing atoms. Energies have no zero-point or thermal part, and no surfaces. A cell's framework is the bonds of the cations on Ti's sites, up to 1.3 times each one's mean length. The cell counts as its phase while it keeps most of the ideal framework's bonds, gains few others, and keeps roughly its shape, so it may be tilted, distorted, or rebuilt around a dopant. Coordinations are Hoppe's effective ones.", "known_errors": ["Against measurements, where the first method is judged by marks that were set beforehand.", "The enthalpy from undoped rutile to anatase, brookite and α-PbO₂-type TiO₂, in r²SCAN+rVV10, PBEsol, the LDA and HSE06: 3 changes are off by 169%, 287%, 240% and 305% of their mean size (mark 50%); the sign is right in 0, 0, 0 and 0 of 3 (mark 100%). That misses.", "Every method here puts undoped anatase, brookite and α-PbO₂-type TiO₂ below rutile, though all three are measured to lie above it.", "In four cases, finer k-meshes moved these energies by up to 1.5 meV per formula unit (6% of that difference), and HSE06's by up to 4 meV (1% of that one).", "A doped cell is one arrangement, and not an average over them. So the arrangement, and the cell's shape, can decide the sign of a change, and of a trend with the share.", "The learned potential slightly favours polar forms. Of the first 135 cells that were searched again from another seed, two ended lower, by 1 and 4 meV per formula unit. "], "doubts": ["Some of these results are doubtful; see the notes after them."], "the anatase phase's energy over the rutile one's, in meV per formula unit": {"r²SCAN+rVV10": -110.3, "PBEsol": -140.0, "LDA": -116.2, "HSE06": -191.2, "methods_agree_on_the_sign": "yes"}, "the α-PbO₂-type phase's energy over the rutile one's, in meV per formula unit": {"r²SCAN+rVV10": -122.6, "PBEsol": -101.7, "LDA": -113.4, "HSE06": -105.5, "methods_agree_on_the_sign": "yes"}, "the brookite phase's energy over the rutile one's, in meV per formula unit": {"r²SCAN+rVV10": -27.4, "PBEsol": -51.5, "LDA": -31.8, "HSE06": -73.7, "methods_agree_on_the_sign": "yes"}, "changes": {"from": "rutile TiO₂, stress-free", "the anatase phase's energy over the rutile one's, in meV per formula unit": {"r²SCAN+rVV10": -106.0, "PBEsol": -77.2, "LDA": -81.6, "HSE06": -99.9, "methods_agree_on_the_sign": "yes"}, "the α-PbO₂-type phase's energy over the rutile one's, in meV per formula unit": {"r²SCAN+rVV10": -96.0, "PBEsol": -79.3, "LDA": -84.9, "HSE06": -99.3, "methods_agree_on_the_sign": "yes"}, "the brookite phase's energy over the rutile one's, in meV per formula unit": {"r²SCAN+rVV10": -11.7, "PBEsol": -10.2, "LDA": -0.4, "HSE06": -32.9, "methods_agree_on_the_sign": "too close to tell"}}, "each_phase_in_r²SCAN+rVV10": {"rutile": {"space_group": "P1", "a_b_c_A": [4.76, 4.648, 3.112], "volume_per_formula_unit_A3": 34.42, "mean_bond_A_and_coordination": {"Ti": [1.945, 5.4], "Ce": [2.213, 5.6]}, "framework's_bonds": {"ideal": 48, "lost": 0, "new": 1}, "largest_shift_from_an_ideal_site_A": 0.53, "HSE06_gap_eV": 3.37}, "anatase": {"space_group": "P-1", "a_b_c_A": [3.845, 3.725, 10.607], "volume_per_formula_unit_A3": 37.32, "mean_bond_A_and_coordination": {"Ti": [1.928, 5.6], "Ce": [2.281, 6.4]}, "framework's_bonds": {"ideal": 48, "lost": 2, "new": 2}, "largest_shift_from_an_ideal_site_A": 1.24, "HSE06_gap_eV": 3.26}, "α-PbO₂-type": {"space_group": "Pc", "a_b_c_A": [4.88, 5.567, 4.963], "volume_per_formula_unit_A3": 33.69, "mean_bond_A_and_coordination": {"Ti": [1.928, 5.1], "Ce": [2.248, 6.1]}, "framework's_bonds": {"ideal": 48, "lost": 2, "new": 2}, "largest_shift_from_an_ideal_site_A": 0.45, "HSE06_gap_eV": 3.68}, "brookite": {"space_group": "Pc", "a_b_c_A": [9.692, 5.622, 5.298], "volume_per_formula_unit_A3": 36.08, "mean_bond_A_and_coordination": {"Ce": [2.219, 5.9], "Ti": [1.933, 5.3]}, "framework's_bonds": {"ideal": 48, "lost": 0, "new": 0}, "largest_shift_from_an_ideal_site_A": 0.36, "HSE06_gap_eV": 3.74}}, "notes_on_the_results": {"doubts": ["The rutile cell is partly rebuilt, since its framework has 1 bond that the ideal phase lacks.", "The anatase cell is partly rebuilt, since its framework has 2 bonds that the ideal phase lacks.", "The α-PbO₂-type cell is partly rebuilt, since its framework has 2 bonds that the ideal phase lacks."]}, "run_times": ["a search with the learned potential PET-MAD, 4 runs (24 atoms): 64 to 117 s each on 16 vCPUs (AMD EPYC, Intel Xeon).", "PBEsol relaxation in VASP, 9 runs (24 atoms): 116 to 537 s each on 16 vCPUs (AMD EPYC, Intel Xeon).", "PBEsol forces on displaced atoms in VASP, 15 runs (24 atoms): 1,347 to 3,558 s each on 16 vCPUs (AMD EPYC, Intel Xeon).", "r²SCAN+rVV10 relaxation in VASP, 5 runs (24 atoms): 359 to 1,938 s each on 16 vCPUs (AMD EPYC).", "PBEsol permittivity and Born charges by perturbation theory in VASP, 3 runs (24 atoms): 1,218 to 1,471 s each on 16 vCPUs (AMD EPYC, Intel Xeon).", "r²SCAN+rVV10 forces on displaced atoms in VASP, 14 runs (24 atoms): 775 to 1,816 s each on 16 vCPUs (AMD EPYC, Intel Xeon).", "r²SCAN+rVV10 relaxation under constant forces in VASP, 2 runs (24 atoms): 1,590 to 2,293 s each on 16 vCPUs (AMD EPYC, Intel Xeon).", "r²SCAN+rVV10 levels on a fine mesh in VASP (24 atoms): 1,049 s on 16 vCPUs (AMD EPYC).", "PBEsol relaxation under constant forces in VASP, 2 runs (24 atoms): 439 to 453 s each on 16 vCPUs (Intel Xeon).", "PBEsol levels on a fine mesh in VASP, 5 runs (24 atoms): 405 to 457 s each on 16 vCPUs (AMD EPYC, Intel Xeon).", "LDA relaxation in VASP, 4 runs (24 atoms): 162 to 910 s each on 16 vCPUs (AMD EPYC, Intel Xeon).", "LDA forces on displaced atoms in VASP, 5 runs (24 atoms): 322 to 1,819 s each on 16 vCPUs (AMD EPYC, Intel Xeon).", "LDA permittivity and Born charges by perturbation theory in VASP (24 atoms): 4,710 s on 16 vCPUs (Intel Xeon).", "LDA relaxation under constant forces in VASP, 2 runs (24 atoms): 484 to 564 s each on 16 vCPUs (AMD EPYC, Intel Xeon).", "LDA levels on a fine mesh in VASP (24 atoms): 459 s on 16 vCPUs (AMD EPYC).", "HSE06 single point in VASP, 4 runs (24 atoms): 458 to 972 s each on 32 vCPUs (AMD EPYC).", "dielectric-dependent hybrid single point in VASP (24 atoms): 600 s on 32 vCPUs (AMD EPYC)."]}